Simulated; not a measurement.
{"formula": "LaNiO3", "space_group": "Pnma", "property": "Bader charges", "method": {"name": "r²SCAN+U (U = 2.4 eV on Ni), with Bader's analysis of the density", "program": "our DFT code", "known_error": "In our tests on over 100 crystals, our DFT code's and VASP's mean charges of an element differed by 0.01 e in the median, and by about 0.3 e at most, in perchlorates, where our DFT code's match a calculation with all the electrons."}, "notes": ["A Bader charge is not an oxidation state: in a salt it's usually smaller, and in an alloy it also counts how the atoms share the space.", "Our own script averages the atoms' charges, and gives any maximum of the density on a bond between two like atoms of a non-metal or metalloid to those atoms.", "Electrons between the atoms, as in an electride, count as an atom's unless the density has a maximum there.", "The remaining notes are on the crystal's structure and ground state.", "r²SCAN+U can choose the wrong magnetic order, or give one to a crystal that really has none."], "caution": "The crystal's structure or ground state is in some doubt; see the notes after the results.", "structure": {"cell": {"a": 5.403, "b": 7.67, "c": 5.496}, "sites": [["La", "4c", 0.0086, 0.25, 0.4968], ["Ni", "4a", 0, 0, 0], ["O", "4c", 0.498, 0.25, 0.5625], ["O", "8d", 0.2401, 0.5338, 0.7404]], "relaxed_in": "r²SCAN+U (U = 2.4 eV on Ni)", "starting_structure": "a calculated one from the Alexandria database"}, "values": {"mean_charges_e": {"La": 2.17, "Ni": 1.44, "O": -1.2}, "mean_basin_volumes_Å3": {"La": 17.0, "Ni": 7.2, "O": 10.9}}, "ground_state": {"method": "r²SCAN+U", "program": "our DFT code", "energy_above_hull_meV_per_atom": 0, "magnetic_order": "ferromagnetic"}, "notes_on_the_results": {"notes": ["The remaining notes are on the crystal's structure and ground state.", "The crystal comes out as a metal with its U, which suits insulators: a U favours moments, and an order of charges or orbitals that would open a gap can be missed."]}, "run_times": {"this_property": ["Our DFT code, r²SCAN+U single point with Bader charges (20 atoms, 392 k-points, spin-polarised): 60 s on 16 vCPUs (AMD EPYC)."]}}